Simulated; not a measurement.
{"formula": "NbBr5", "space_group": "P-1", "property": "effective masses", "method": {"name": "r²SCAN+rVV10 without spin–orbit coupling or phonons, as the bare bands' conductivity masses, averaged over each edge's carriers at 300 K", "program": "The DFT code and BoltzTraP2 26.3.1"}, "notes": ["A carrier's mass is the harmonic mean over directions.", "The distance to the next band is the least at one k-point, among the states within 0.1 eV of the edge.", "Coordinates of k are in the reciprocal axes of the conventional cell."], "caution": "Some of these results are doubtful; see the notes after them.", "structure": {"cell": {"a": 6.485, "b": 7.067, "c": 9.614, "alpha": 108.93, "beta": 90.89, "gamma": 116.15}, "sites": [["Nb", "2i", 0.1073, 0.2225, 0.2236], ["Br", "2i", 0.0763, 0.8139, 0.5621], ["Br", "2i", 0.1236, 0.6156, 0.8516], ["Br", "2i", 0.2479, 0.1873, 0.9547], ["Br", "2i", 0.3105, 0.0051, 0.2484], ["Br", "2i", 0.4559, 0.5861, 0.3348]], "relaxed_in": "r²SCAN+rVV10", "starting_structure": "a measured one from the Crystallography Open Database"}, "values": {"electron_mass_mₑ": 5.0, "electron_masses_by_direction_mₑ": {"at 11° from the normal to the ab plane": 2.7, "at 7° from a": 6.7, "at 27° from [110]": 14}, "electron_density_of_states_mass_mₑ": 6.2, "effective_density_of_conduction_states_at_300_K_per_cm3": 3.8e+20, "conduction_bottom_at": "near k = (0.28, 0.19, −0.35)", "distance_to_the_next_conduction_band_eV": 0.04, "hole_mass_mₑ": 3.1, "hole_masses_by_direction_mₑ": {"at 9° from a": 2.2, "at 20° from [110]": 2.5, "at 3° from the normal to the ab plane": 9.0}, "hole_density_of_states_mass_mₑ": 4.6, "effective_density_of_valence_states_at_300_K_per_cm3": 2.5e+20, "valence_top_at": "near k = (0.14, −0.15, 0.04)", "distance_to_the_next_valence_band_eV": 0.02}, "ground_state": {"method": "r²SCAN+rVV10", "program": "dft", "energy_above_hull_meV_per_atom": 0, "magnetic_order": "none"}, "notes_on_the_results": {"notes": ["A check of the slopes at some points suggests that the interpolation makes the holes about 9% too heavy.", "The remaining notes are on the crystal's structure and ground state.", "In our tests on crystals of molecules, so narrow a gap in r²SCAN+rVV10 was typically 25 to 40% narrower than HSE06's."], "on_the_method": {"known_error": "We have no test on crystals of molecules or on bands as narrow as its electrons' and holes', whose masses depend strongly on the functional, and whose real carriers often hop as small polarons."}}, "run_times": {"this_property": ["r²SCAN+rVV10 single point with band energies, 5 runs (12 atoms, 32 k-points): from 9 s (bands at 85 k-points) to 19 s (bands at 320 k-points) on 16 vCPUs (AMD EPYC), summing to 75 s.", "r²SCAN+rVV10 single point with band energies (12 atoms, 32 k-points, bands at 2 k-points): 11 s on 4 vCPUs (AMD EPYC).", "BoltzTraP2, band interpolation and Boltzmann transport (12 atoms, 13 bands, 602 irreducible k-points): 8 s on 4 vCPUs (Intel Xeon).", "Together these used 21 vCPU-minutes."]}}